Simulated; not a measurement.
{"formula": "Cu2ZnO4", "space_group": "Pbcm", "property": "magnetic ground state among collinear orders", "method": {"name": "r²SCAN", "program": "dft", "known_error": "On insulators without a U in our tests, it told rightly whether a magnet has a net moment or is an antiferromagnet in 124 of 135, missed measured ordered moments by 0.4 μB on average, and gave an order to 9 of 22 that really have none. Its competing phases and elements may have used any of our builds. Put on one zero, their energies agreed within 0.13 meV per atom in nine of ten, but about one magnetic run in fifty ended in another state."}, "notes": ["The gap of an oxide of Zn, Cd, In or tetravalent Sn in r²SCAN is often half the real one."], "values": {"magnetic_order": "none", "kind_of_order_is_decided_in_this_method": true, "net_moment_μB_per_formula_unit": 0.0}, "structure": {"cell": {"a": 3.038, "b": 9.821, "c": 9.125}, "sites": [["Cu", "8e", 0.1563, 0.1152, 0.0691], ["Zn", "4d", 0.3636, 0.8482, 0.25], ["O", "4c", 0.5074, 0.25, 0], ["O", "4d", 0.1414, 0.2008, 0.25], ["O", "8e", 0.1344, 0.0436, 0.616]], "relaxed_in": "r²SCAN", "starting_structure": "a calculated one from the Materials Project"}, "ground_state": {"method": "r²SCAN", "program": "dft", "energy_above_hull_meV_per_atom": 68}, "notes_on_the_results": {"notes": ["The crystal lies 68 meV per atom above another structure of this formula, one from the Materials Project in space group Fd-3m.", "No lower state came from starting with parallel or opposed spins."]}}